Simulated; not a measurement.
{"step": "Zn–O + H₂ → Zn–H + H–O", "site": "one of the stack's own Zn–O bonds", "place": "0.1 Å into the ZnO from interface 1, ZnO(11-20) under amorphous Al₂O₃", "stack": "amorphous Al₂O₃ on ZnO(11-20)", "series": ["the step X–Y + H₂ → X–H + H–Y (X and Y are the bond's own atoms), at the bonds of one interface in a stack of amorphous Al₂O₃ on ZnO(11-20), at interface 1, ZnO(11-20) under amorphous Al₂O₃"], "model": "The clean cell has 253 atoms and is 11.2 × 10.4 Å in the plane. It repeats 13 Å of ZnO and 12 Å of amorphous Al₂O₃, with no vacuum. The periodic stack has 13 Å of ZnO(11-20), at its own lattice, and 12 Å of amorphous Al₂O₃, with two abrupt interfaces and no hydrogen. The glass was melted and quenched between the crystal's faces, with springs to keep the crystal whole, on the learned potential NEP89, and then annealed on the learned potential PET-MAD, while a restraint kept the layers from polarising along the normal. This one was chosen from 8 that r²SCAN relaxed, by their energies, gaps, built-in fields and odd coordinations. r²SCAN aged it by keeping whichever of 210 local disturbances lowered it without ordering the glass further, and relaxed its atoms and its period. One that lowered it by 0.3 eV, at rough settings, wasn't kept. It is one model of many possible local structures. The disorder of so small a cell leaves a built-in field of about 0.7 V/nm in the film, in HSE06, which shifts its levels with depth.", "method": "Plane-wave PAW DFT in our DFT code, with waves that fade out about a cutoff of 510 eV and end at 561, the one k-point (¼, ¼, ¼) and 0.01 eV of Gaussian smearing. A model of springs sketched routes for this step, with its possible partners and the sides from which they meet. A learned potential followed those, and proposed 2 routes. The meta-GGA r²SCAN took a single point at each one's top, and relaxed the ends of each, with all atoms free in a fixed lattice. It ran a climbing-image nudged elastic band of five inner images on 1 of them. The screened hybrid HSE06 then relaxed that route's ends and band again. The values in the double range-separated hybrid HISS are single points on HSE06's structures. The values in r²SCAN+rVV10 and the GGA RPBE are single points on r²SCAN's structures. The periodic images of each stage's fitted dipole are removed by this study's own model of layered dielectrics. Every functional's start, top and end were solved with a search for lower electronic states. This is one step at one site of one model, and another mechanism can be lower. The energies have no vibrations, tunnelling or temperature.", "known_errors": "Against 10 measured activation energies of H₂'s reaction with dangling bonds and of the H's loss, with zero-point terms, HSE06 was 0.35 eV off on average (16% of their size). That missed our marks, but beat predicting no change between like cases. The others' mean misses were: HISS 0.36 eV (17%), r²SCAN 0.39 eV (18%). At the Si and Ge of a channel, its barriers counted from H₂ in the gas were on average 0.33 eV too low (21%), and its energies to free an H atom 0.48 eV too high (18%). Some of the measured barriers count from H₂ dissolved in the oxide, which could move that first error by 0.1 eV (6%) either way. Those are all in Si, SiGe, SiC or SiO₂, and no other material's, passivant's or step's energy was checked. In 162 cases drawn at random, a wider search from another seed found a top over 0.1 eV lower in r²SCAN for 11, by up to 1.05 eV (65% of its barrier). In 124 cases, VASP's r²SCAN barrier on the same structures differed by 0.01 eV on average (0.9%).", "notes": ["In r²SCAN another route's start, with the reactants placed otherwise, lies 0.84 eV under this one's, so the barrier from there is that much higher."], "conventions": "The reaction energy is the end's less the start's. Each is this route's own local minimum, with the reactants or the products side by side, and their lowest form can lie well under it. Atoms keep their numbers in the clean stack, but for added ones and the site's own H, which follow those, and z runs across the layers. Each near atom is given in one periodic image, so a bond may cross the cell's edge. An IAO charge is an atom's charge in our DFT code's intrinsic atomic orbitals.", "bonds_in_HSE06": {"broken": ["Zn58–O188", "H254–H255"], "formed": ["Zn58–H254", "Al136–H254", "O188–H255"]}, "barrier_eV": {"HSE06": 0.16, "HISS": 0.16, "r²SCAN": 0.15, "r²SCAN+rVV10": 0.16, "RPBE": 0.24}, "reverse_barrier_eV": {"HSE06": 0.41, "HISS": 0.39, "r²SCAN": 0.4, "r²SCAN+rVV10": 0.4, "RPBE": 0.44}, "reaction_energy_eV": {"HSE06": -0.26, "HISS": -0.22, "r²SCAN": -0.25, "r²SCAN+rVV10": -0.24, "RPBE": -0.2}, "eV over the neutral site alone and H₂ in the gas": {"start": {"HSE06": 2.36, "HISS": 2.37, "r²SCAN": 2.29, "r²SCAN+rVV10": 2.18, "RPBE": 2.65}, "top": {"HSE06": 2.52, "HISS": 2.54, "r²SCAN": 2.44, "r²SCAN+rVV10": 2.34, "RPBE": 2.89}, "end": {"HSE06": 2.1, "HISS": 2.15, "r²SCAN": 2.04, "r²SCAN+rVV10": 1.93, "RPBE": 2.45}}, "agreement_of_the_functionals": {"spread_of_the_barrier": "0.09 eV, or 56% of HSE06's barrier", "all_give_the_reaction_energy_one_sign": true}, "paths": {"HSE06": {"distance_along_it_angstrom": [0.0, 1.55, 2.74, 3.67, 4.94, 5.86, 6.85], "uncorrected_energy_eV": [0.0, 0.06, 0.06, 0.09, 0.16, -0.12, -0.26], "lengths_angstrom": {"Zn58–O188": [2.0, 2.01, 2.01, 2.02, 2.44, 2.77, 2.99], "Zn58–H254": [1.99, 1.84, 2.29, 1.89, 1.85, 1.65, 1.59], "Al136–H254": [2.56, 2.06, 2.64, 2.27, 1.95, 1.88, 1.83], "O188–H255": [3.65, 2.77, 2.74, 2.51, 1.66, 1.06, 1.01], "H254–H255": [0.73, 0.74, 0.74, 0.74, 0.77, 1.13, 1.2]}}, "r²SCAN": {"distance_along_it_angstrom": [0.0, 0.85, 1.6, 2.27, 3.15, 4.12, 5.08], "uncorrected_energy_eV": [0.0, 0.08, 0.09, 0.1, 0.15, -0.08, -0.25], "lengths_angstrom": {"Zn58–O188": [2.0, 2.01, 2.03, 2.06, 2.4, 2.81, 3.0], "Zn58–H254": [1.98, 1.85, 1.82, 1.85, 1.87, 1.66, 1.58], "Al136–H254": [2.53, 2.21, 2.02, 2.09, 1.97, 1.92, 1.85], "O188–H255": [3.68, 3.09, 2.58, 2.28, 1.7, 1.11, 1.03], "H254–H255": [0.73, 0.74, 0.75, 0.74, 0.77, 1.07, 1.17]}}}, "hydrogen's_vibrations_in_r²SCAN": {"moving_atoms_with_all_others_held": ["H254", "H255"], "harmonic_modes_per_cm": {"start": [416, 552, 689, 845, 1191, 4437], "top": [466, 672, 786, 1192, 1593, 3855], "end": [807, 963, 1249, 1326, 1975, 2415], "H₂ in the gas": [4437]}, "note": "The top's unstable mode needs atoms that are held here, so it isn't among these, and the top's zero-point term keeps a mode too many.", "zero_point_energy_to_add_eV": {"barrier": {"H": 0.027, "D": 0.019}, "top_over_H₂_in_the_gas": {"H": 0.26, "D": 0.18}, "reverse_barrier": {"H": -0.011, "D": -0.008}, "reaction_energy": {"H": 0.037, "D": 0.026}}}, "rates": {"about": "Estimates as (kT/h) exp(−barrier/kT), with any zero-point term above, and with no entropy or tunnelling. They are for atoms that already lie as at that end, so the supply of a reactant isn't in them. A barrier under 0.15 eV has none, nor has a path with no top between its ends, or an end that is held or that lies over a dip. The isotope ratio is from the harmonic partition functions of the modes above. An error of 0.1 eV is a factor of 18 at 125 °C, and of 6 at 400 °C.", "forward at 125 °C": {"log10_per_second": {"HSE06": 10.6, "HISS": 10.6, "r²SCAN": 10.7, "r²SCAN+rVV10": 10.6, "RPBE": 9.5}, "spread_in_decades": 1.2, "rate_over_that_with_D_for_every_moving_H": 0.9}, "forward at 400 °C": {"log10_per_second": {"HSE06": 11.7, "HISS": 11.7, "r²SCAN": 11.8, "r²SCAN+rVV10": 11.7, "RPBE": 11.1}, "spread_in_decades": 0.7, "rate_over_that_with_D_for_every_moving_H": 1.0}, "reverse at 125 °C": {"log10_per_second": {"HSE06": 7.9, "HISS": 8.1, "r²SCAN": 8.0, "r²SCAN+rVV10": 8.0, "RPBE": 7.5}, "spread_in_decades": 0.6, "rate_over_that_with_D_for_every_moving_H": 0.9}, "reverse at 400 °C": {"log10_per_second": {"HSE06": 10.2, "HISS": 10.3, "r²SCAN": 10.2, "r²SCAN+rVV10": 10.2, "RPBE": 9.9}, "spread_in_decades": 0.4, "rate_over_that_with_D_for_every_moving_H": 0.9}}, "electrons_in_HSE06": {"gap of ZnO, eV": 2.52, "start": {"iao_charges": {"H254": -0.03, "H255": 0.05, "Zn58": 1.49, "O188": -1.03}}, "top": {"iao_charges": {"H254": -0.05, "H255": 0.07, "Zn58": 1.47, "O188": -1.0}}, "end": {"iao_charges": {"H254": -0.42, "H255": 0.3, "Zn58": 1.44, "O188": -0.83}, "localised orbitals over the valence edge of ZnO": [{"eV": 0.34, "spin": "both", "filling": 1.0, "largest_shares": {"H254": 0.28, "O229": 0.12, "O222": 0.09, "Zn58": 0.08}}]}}, "ends_in_HSE06": {"start": [{"atom": "H254", "bonds_angstrom": {"H255": 0.733}}, {"atom": "H255", "bonds_angstrom": {"H254": 0.733}}, {"atom": "Zn58", "bonds_angstrom": {"O105": 1.94, "O188": 2.001, "O196": 2.037, "O229": 2.116}, "bond_angles_degrees": [93.5, 103.3, 109.4, 112.4, 116.8, 122.2]}, {"atom": "O188", "bonds_angstrom": {"Al133": 1.764, "Al135": 1.803, "Zn58": 2.001}, "bond_angles_degrees": [106.1, 121.3, 132.6]}], "end": [{"atom": "H254", "bonds_angstrom": {"Zn58": 1.59, "Al136": 1.829}, "bond_angles_degrees": [171.1]}, {"atom": "H255", "bonds_angstrom": {"O188": 1.013}}, {"atom": "Zn58", "bonds_angstrom": {"H254": 1.59, "O105": 1.931, "O196": 1.946, "O229": 2.053}, "bond_angles_degrees": [75.7, 95.8, 115.6, 117.2, 121.0, 122.6]}, {"atom": "O188", "bonds_angstrom": {"H255": 1.013, "Al133": 1.798, "Al135": 1.814}, "bond_angles_degrees": [101.2, 102.5, 154.2]}]}, "near_atoms_in_HSE06_angstrom": {"start": {"H255": [1.28, 1.65, 0.27], "H254": [1.19, 1.15, -0.26], "O188": [-1.27, -0.91, -0.29], "Zn58": [-0.08, 0.19, -1.46], "Al136": [0.7, -0.35, 1.76], "O222": [-0.54, 0.9, 1.41], "O184": [0.93, -1.86, 0.91], "O229": [1.96, -0.32, -1.26], "O196": [-0.05, 2.23, -1.38], "Al133": [-2.64, 0.12, 0.11], "O232": [2.18, 0.66, 1.78], "Al152": [-0.93, 2.52, 0.45], "Al135": [-0.82, -2.59, 0.18], "Al157": [3.02, 0.32, 0.15], "O194": [-2.43, 1.82, -0.27], "O105": [-0.96, -0.37, -3.09], "O227": [0.04, -3.08, -1.38], "O113": [0.6, 3.24, 1.18], "O214": [-2.98, -0.13, 1.85], "Zn63": [1.92, 2.83, -1.4], "Al177": [1.71, 2.44, 2.32], "O128": [3.42, 1.96, -0.27], "O203": [-3.77, -0.36, -1.24], "O114": [-2.47, -3.29, -0.33], "Zn50": [2.81, 0.3, -3.0], "Zn62": [-3.69, -2.35, -1.46]}, "top, those over 0.1 Å from the start": {"H255": [0.0, 0.0, 0.0], "H254": [0.62, 0.46, 0.01], "Zn58": [0.12, 0.31, -1.77], "Al136": [0.55, -0.32, 1.8], "O222": [-0.76, 0.91, 1.65], "O229": [2.05, -0.31, -1.36], "O232": [2.02, 0.69, 1.64], "Al152": [-0.99, 2.46, 0.58], "O214": [-3.09, -0.21, 1.81], "Zn50": [2.88, 0.33, -3.07]}, "end, those over 0.1 Å from the start": {"H255": [-0.73, -0.58, -0.21], "H254": [0.33, -0.01, -0.18], "O188": [-1.56, -1.12, 0.01], "Zn58": [0.32, 0.44, -1.7], "Al136": [0.55, -0.35, 1.6], "O222": [-0.73, 0.91, 1.49], "O184": [0.83, -1.97, 0.94], "O229": [2.21, -0.32, -1.4], "O196": [0.07, 2.34, -1.35], "Al133": [-2.81, 0.16, 0.23], "O232": [2.03, 0.65, 1.59], "Al135": [-0.85, -2.77, 0.27], "O105": [-0.87, -0.33, -3.01], "O214": [-3.13, -0.08, 1.95], "O114": [-2.47, -3.42, -0.35], "Zn50": [2.95, 0.34, -3.12]}}, "run_times": ["r²SCAN relaxation in our DFT code (253 atoms): 73 s on 16 vCPUs (AMD EPYC).", "r²SCAN single point with a search for lower states in our DFT code, 4 runs (253 to 255 atoms): 106 to 222 s each on 16 vCPUs (AMD EPYC).", "sketches of the reaction's routes from a model of springs: 4 s on 2 vCPUs (AMD EPYC).", "searches for saddles and their ends with a learned potential, and not DFT (255 atoms): 25 s on one shared H100.", "r²SCAN single point in our DFT code, 2 runs (255 atoms): 53 to 62 s each on 16 vCPUs (Intel Xeon 6975P-C).", "r²SCAN relaxation of a reaction's end in our DFT code, 4 runs (255 atoms): 93 to 169 s each on 16 vCPUs (AMD EPYC, Intel Xeon, Intel Xeon 6975P-C, Intel Xeon Platinum 8488C).", "r²SCAN elastic band in our DFT code (255 atoms): 1,777 s on 16 vCPUs (AMD EPYC).", "HSE06 relaxation in our DFT code (253 atoms): 286 s on 16 vCPUs (AMD EPYC).", "HSE06 single point with a search for lower states in our DFT code (253 atoms): 45 s on one H200.", "HSE06 relaxation of a reaction's end in our DFT code, 2 runs (255 atoms): 448 to 728 s each on 16 vCPUs (AMD EPYC 9755, Intel Xeon Platinum 8488C).", "HSE06 elastic band in our DFT code (255 atoms): 3,070 s on 32 vCPUs (Intel Xeon).", "HSE06 single point with a search for lower states in our DFT code, 3 runs (255 atoms): 566 to 1,188 s each on 32 vCPUs (AMD EPYC).", "HISS single point with a search for lower states in our DFT code, 3 runs (255 atoms): 559 to 975 s each on 32 vCPUs (AMD EPYC, Intel Xeon).", "HISS single point with a search for lower states in our DFT code (253 atoms): 56 s on one H200.", "RPBE single point with a search for lower states in our DFT code, 4 runs (253 to 255 atoms): 68 to 191 s each on 16 vCPUs (AMD EPYC, Intel Xeon).", "r²SCAN+rVV10 single point with a search for lower states in our DFT code, 4 runs (253 to 255 atoms): 99 to 201 s each on 16 vCPUs (AMD EPYC, Intel Xeon, Intel Xeon 6975P-C).", "r²SCAN displacements of hydrogen in our DFT code, 3 runs (255 atoms): 282 to 637 s each on 16 vCPUs (AMD EPYC, Intel Xeon)."]}